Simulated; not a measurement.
{"formula": "Rb2SiTe2S", "space_group": "P-1", "property": "refractive index and optical absorption", "method": {"name": "r²SCAN+rVV10 by independent particles, moved to HSE06's gap, without excitons, local fields, phonons or spin–orbit coupling", "program": "dft", "known_error": "In our tests on 54 crystals with direct gaps over 1.2 eV, it missed the refractive index measured below the gap by 3% on average, while Abbe numbers were about a quarter too high, and absorption near the edge was often only half the measured."}, "notes": ["If p, d or f levels of Te form a band edge, spin–orbit coupling mixes them, which can brighten a weak or forbidden transition, though not one that parity forbids, and can shrink the spread between polarisations.", "The onsets share the error of HSE06's gap. In our tests on 150 semiconductors to which it gave 1 to 4 eV, HSE06 missed the measured gap by 0.3 eV on average, and was up to about 1 eV too narrow in ionic ones.", "Coordinates of k are in the reciprocal axes of the conventional cell.", "The remaining notes are on the crystal's structure and ground state.", "The gap in r²SCAN+rVV10 is typically 20 to 30% too narrow, by our tests.", "With spin–orbit coupling a gap in r²SCAN+rVV10 is usually too narrow, so it needn't be nearer the real one than the gap without."], "caution": "Some of these results are doubtful; see the notes after them.", "values": {"refractive_index_at_long_wavelengths": 2.08, "electronic_permittivity": 4.32, "refractive_index_at_589_nm": 2.19, "refractive_index_at_589_nm_by_polarisation": {"at 7° from a": 2.01, "at 25° from c": 2.2, "at 35° from b": 2.35}, "birefringence_at_long_wavelengths": 0.254, "birefringence_at_589_nm": 0.34, "abbe_number": null, "onset_of_direct_absorption_at_1_per_μm_eV": 3.13, "onset_above_band_gap_eV": 0.4, "onset_of_direct_absorption_at_10_per_μm_eV": 3.54, "direct_absorption_at_589_nm_per_μm": 0, "efficiency_of_an_ideal_solar_cell_0.5_μm_thick_by_direct_absorption_percent": 3.4}, "structure": {"cell": {"a": 7.288, "b": 8.01, "c": 9.328, "alpha": 85.47, "beta": 63.93, "gamma": 66.58}, "sites": [["Rb", "2i", 0.1388, 0.0939, 0.1786], ["Rb", "2i", 0.258, 0.3168, 0.6548], ["Si", "2i", 0.4457, 0.4557, 0.168], ["Te", "2i", 0.2084, 0.6933, 0.3993], ["Te", "2i", 0.4093, 0.8605, 0.77], ["S", "2i", 0.2819, 0.4762, 1.0134]], "relaxed_in": "r²SCAN+rVV10", "starting_structure": "a calculated one from the Open Quantum Materials Database"}, "ground_state": {"method": "r²SCAN+rVV10", "program": "dft", "energy_above_hull_meV_per_atom": 10, "magnetic_order": "none"}, "notes_on_the_results": {"notes": ["Every transition is moved up by 0.54 eV, which makes the least direct gap 2.73 eV, as in HSE06. That is also its band gap.", "The transition across r²SCAN+rVV10's least direct gap, at the zone-boundary point k = (0, 0.5, 0), is weak: its Kane energy 2|p|²/m is 0.02 eV, as a mean over polarisations. The first transition at that point whose mean Kane energy is 1 eV or more lies 0.81 eV higher.", "Direct absorption that is under 1 per μm, but can still matter in a thick piece, begins at the least direct gap of 2.73 eV.", "Some polarisation reaches 1 per μm at 3.11 eV, and at 3.19 eV all of them do, a spread of 0.08 eV. The first polarisation lies at 50° from a and the last at 35° from c, 84° apart.", "Up to 10 eV, the mean ε₂, smoothed by 0.1 eV, has a peak of 7.7 at 7.2 eV.", "The mean index rises by 0.1002 from 656 to 486 nm, for an Abbe number of 11.9, which doesn't count, since the crystal absorbs at or near those wavelengths.", "Sunlight (AM1.5G) offers 3.7 mA/cm² above the band gap of 2.73 eV, of which a film 500 nm thick on a mirror, with no reflection at its front, absorbs 1.5. With only the radiative loss of a perfect absorber with that gap, a film's efficiency would be 3.4%.", "Spin–orbit coupling, which is left out, narrows the least direct gap by 0.12 eV, and may move the onsets by as much."]}, "run_times": {"this_property": ["HSE06 single point with band energies (12 atoms, 24 k-points, bands at 5 k-points): 52 s on 32 vCPUs (Intel Xeon).", "r²SCAN+rVV10 single point with independent-particle optics (12 atoms, 48 k-points, 136 bands, k·p interpolation between the k-points): 43 s on 16 vCPUs (Intel Xeon).", "r²SCAN+rVV10 single point with independent-particle optics (12 atoms, 48 k-points, 1 k-point for the optics, 26 empty bands): 26 s on 16 vCPUs (Intel Xeon).", "Together these used 46 vCPU-minutes."]}}